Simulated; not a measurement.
{"formula": "LiB3O5", "space_group": "Pna2_1", "property": "relaxed structure and ground state", "method": {"name": "LDA", "program": "dft", "in_general": "The crystal is relaxed with density functional theory in a plane-wave PAW code, using LDA, the local density approximation, with spin. DFT starts from a learned potential's guess (PET-MAD or PET-OMat) where that lies near the starting structure, and from the starting structure too where the guess goes far. A few collinear magnetic orders are tried wherever a moment survives, and the relaxation keeps the starting symmetry unless such an order lowers it. All this is at 0 K, for perfectly ordered crystals, without zero-point energy, spin–orbit coupling, a Hubbard U or long-range dispersion forces.", "caveats": ["Its PAW files were made for PBE, and in tests two programs' LDA formation energies typically differed by 0.01 eV per atom, and by 0.02 in oxides."]}, "structure": {"cell": {"a": 8.192, "b": 7.246, "c": 5.198}, "sites": [["Li", "4a", 0.0826, 0.0676, 0], ["B", "4a", 0.0085, 0.6659, 0.1376], ["B", "4a", 0.1559, 0.7485, 0.759], ["B", "4a", 0.1969, 0.4412, 0.9403], ["O", "4a", 0.0584, 0.8004, 0.9641], ["O", "4a", 0.0839, 0.5014, 0.1388], ["O", "4a", 0.1185, 0.2913, 0.795], ["O", "4a", 0.156, 0.8737, 0.5637], ["O", "4a", 0.2422, 0.5896, 0.7598]], "relaxed_in": "LDA", "starting_structure": "a measured one from the Crystallography Open Database", "before_relaxation": {"space_group": "Pna2_1", "cell": {"a": 8.444, "b": 7.378, "c": 5.142}, "sites": [["Li", "4a", 0.0872, 0.0667, 0], ["B", "4a", 0.0097, 0.6643, 0.1448], ["B", "4a", 0.1571, 0.7485, 0.7651], ["B", "4a", 0.1943, 0.4432, 0.9481], ["O", "4a", 0.0581, 0.7978, 0.9694], ["O", "4a", 0.0865, 0.5044, 0.152], ["O", "4a", 0.1161, 0.2954, 0.8008], ["O", "4a", 0.1613, 0.8748, 0.5707], ["O", "4a", 0.2388, 0.5903, 0.7646]]}}, "values": {"volume_Å3_per_atom": 8.57, "density_g_per_cm3": 2.57, "formation_energy_eV_per_atom": -2.716, "band_gap_eV": 6.27, "least_direct_gap_eV": 6.39, "magnetic_order": "none"}, "measured": ["Measured at 293 K: a = 8.444 Å, b = 7.378 Å and c = 5.142 Å (Acta Crystallographica B, 1997; COD 2101954). The relaxed volume is 3.7% smaller. In the measured cell, the relaxed fractional coordinates put every atom within 0.06 Å of its measured place."], "notes_on_the_results": {"notes": ["Relaxed LiB₃O₅: space group Pna2_1, 36 atoms in the primitive cell, 8.57 Å³ per atom, 2.57 g/cm³", "Neighbours: Li has 4 O (2 at 1.96, 1 at 1.98 and 1 at 2.03 Å) [LiO₄, with angles of 93 to 141°; 1 more O at 2.73 Å]. B1 and B2 have 3 O at 1.34 to 1.39 Å. B3 has 4 O (2 at 1.45 and 2 at 1.47 Å). O1, O3, O4 and O5 have 2 B at 1.35 to 1.47 Å (118 to 124° apart) and 1 Li at 1.96 to 2.03 Å. O2 has 2 B at 1.34 and 1.45 Å (124° apart). The shortest Li–Li distance is 3.09 Å.", "Formation energy: −2.716 eV per atom, from bcc Li (space group Im-3m), α-rhombohedral B (space group R-3m) and O₂ molecules.", "Magnetism: no moments survive from a start with parallel spins.", "Band gap (LDA): 6.27 eV, indirect, from Γ to a point near k = (0, 0.03, 0.46). The least direct gap is 6.39 eV, at Γ. Here k is in the reciprocal axes of the conventional cell."]}, "run_times": {"this_calculation": ["The learned potential PET-MAD, first guess at the structure, which DFT may not use (36 atoms): 16 s on 4 vCPUs (Intel Xeon).", "LDA single point (36 atoms, 36 k-points, spin-polarised): 29 s on 4 vCPUs (AMD EPYC).", "LDA single point (36 atoms, 175 k-points): 6 s on 16 vCPUs (AMD EPYC).", "LDA relaxation (36 atoms, 36 k-points, 7 steps): 27 s on 16 vCPUs (AMD EPYC).", "LDA single point with band energies (36 atoms, 36 k-points, bands at 82 k-points): 16 s on 16 vCPUs (AMD EPYC).", "LDA single point with band energies, 2 runs (36 atoms, 36 k-points): 13 s (bands at 8 k-points) and 15 s (bands at 10 k-points) on 4 vCPUs (AMD EPYC).", "Together these used 18 vCPU-minutes."]}}